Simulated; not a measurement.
{"formula": "AgCoPO4", "space_group": "I-4", "property": "magnetic ordering temperature, exchange couplings and magnons", "method": {"name": "r²SCAN+U (U = 2.3 eV on Co) fit to collinear orders' energies, with a classical Monte Carlo", "program": "The DFT code and UppASD 6.0.2", "known_error": "On oxides and fluorides with a U it was mostly too low, and came within a quarter of the measured ordering temperature for 7 of 9 in our first test but only 1 of 11 in a second, where it gave 0.1 to 2 times the measured one, and it was far too high for a ferromagnetic iodide."}, "notes": ["The couplings are from the energies of collinear orders, with the relaxed crystal held. 20 runs were made, in cells of up to 28 atoms. The k-meshes have 24 to 60 points.", "The magnons are from linear spin-wave theory without anisotropy.", "The Curie–Weiss temperature is much rougher than an ordering temperature, and can have the wrong sign where couplings compete.", "A coupling's neighbours are the number of such pairs that an atom of its first site has, on average.", "With the same couplings, quantum spins S would have mean-field and Curie–Weiss temperatures (S + 1)/S times as large as these classical ones.", "With a U the couplings and magnons may still be too strong. Classical spins order too low, which can hide that in the temperature.", "The remaining notes are on the crystal's structure and ground state.", "In our tests on oxides, the gap in r²SCAN with a U missed measured ones by 0.5 eV on average, and was about as often too wide as too narrow.", "r²SCAN+U can choose the wrong magnetic order, or give one to a crystal that really has none."], "caution": "The crystal's structure or ground state is in some doubt; see the notes after the results.", "values": {"neel_temperature_K": 1.9, "mean_field_temperature_K": 2.6, "curie_weiss_temperature_K": -3.0, "model_keeps_the_order": true, "magnon_bandwidth_meV": 0.48, "fastest_magnon_speed_km_per_s": 0.27, "slowest_magnon_speed_km_per_s": 0.16, "mean_spins_with_what_they_induce_μB": {"Co": 3.0}, "chief_couplings": [{"pair": "Co–Co", "distance_Å": 5.23, "neighbours": 8, "spins": "opposed", "J_meV": -0.09}, {"pair": "Co–Co", "distance_Å": 7.34, "neighbours": 4, "spins": "parallel", "J_meV": -0.01}]}, "structure": {"cell": {"a": 5.193, "c": 7.44}, "sites": [["Ag", "2a", 0, 0, 0], ["Co", "2b", 0, 0, 0.5], ["P", "2c", 0, 0.5, 0.25], ["O", "8g", 0.1382, 0.2962, 0.3661]], "relaxed_in": "r²SCAN+U (U = 2.3 eV on Co)", "starting_structure": "a calculated one from the Alexandria database"}, "ground_state": {"method": "r²SCAN+U", "program": "dft", "energy_above_hull_meV_per_atom": 23, "magnetic_order": "antiferromagnetic"}, "notes_on_the_results": {"notes": ["They are fitted to E = −Σ J e·e over pairs of unit vectors, so a positive J favours parallel spins. There are 7 couplings, out to 9.1 Å, which take in those of longer bonds. Of the couplings, 5 are too small to tell from none, and taken as none. The fit misses the energies by 0.01 meV per spin, where those energies span 0.72 meV per spin.", "All of one atom's couplings add up to: Co +0.67 meV. In such a sum each counts as positive where it favours this order. In the model, parallel spins lie 0.72 meV per spin above this order, with the structure held.", "In the model this order is stable against every small turn, so no spiral, canting or other order lies lower.", "The remaining notes are on the crystal's structure and ground state.", "The crystal lies 23 meV per atom above another structure of this formula, a measured one (COD 1007137) in space group P-1."]}, "run_times": {"this_property": ["r²SCAN+U single point, 8 runs (spin-polarised): from 12 s (14 atoms, 54 k-points) to 41 s (28 atoms, 36 k-points) on 4 vCPUs (AMD EPYC), summing to 3.6 min.", "r²SCAN+U single point, 12 runs (spin-polarised): from 12 s (14 atoms, 60 k-points) to 24 s (28 atoms, 24 k-points) on 16 vCPUs (AMD EPYC), summing to 3.5 min.", "UppASD, classical Heisenberg Monte Carlo temperature scan with the model's ground state and spin waves (2 spins and 12 couplings per cell, supercells of some thousands of spins): 28 s on 16 vCPUs (AMD EPYC).", "Together these used 79 vCPU-minutes."]}}